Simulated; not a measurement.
{"title": "V dissolved in Mo₃Al", "series": ["Guests in Mo₃Al, on the Al site", "Guests in Mo₃Al, on the Mo site", "V in intermetallic compounds, on a host atom's site"], "method": "Plane-wave PAW DFT in our DFT code, in a neutral periodic cell of the ideal crystal, of fixed size, at 0 K, with no zero-point energy or spin–orbit coupling. The learned potential PET-MAD-S 1.6 proposed starting structures, and gives none of the values. r²SCAN relaxed them with quicker settings: a 2×2×2 k-mesh, a smearing of 0.2 eV, coarser grids, larger cores for a host's late metals, and plane waves that fade out around 390 eV. r²SCAN's energies are single points at those structures, on a 5×5×5 mesh (interpolated from a coarser one) with that cutoff at 450 eV and a search for lower electronic and magnetic states, and are extrapolated from a smearing of 0.1 eV to none. PBEsol, RPBE and optB86b-vdW gave single points on the coarse mesh, with spin only where r²SCAN has moments and with those structures stretched to each one's own lattice, and take r²SCAN's correction for the mesh.", "definitions": "A solution energy is that of putting one guest atom in the crystal, and is positive where that costs energy. The guest comes from body-centred cubic V. A removed host atom goes to a reservoir at either of two limits. Each is where the host meets that pure element (body-centred cubic Mo; face-centred cubic Al) or, if that comes first, where the other element's vacancies cost nothing. Each method has its own limits, which are named as in r²SCAN. These are outer bounds, which ignore antisites, the host's other compounds and any that the guest would form. A relaxation volume is by how much the defect would swell a free crystal, from the cell's pressure. The strain energy is roughly what that swelling would take off the solution energy, and hasn't been taken off. A route's highest saddle includes the making of any vacancy, and so is its activation energy in equilibrium, along its easiest direction. Routes and sites that aren't listed aren't compared, and may be lower.", "known_errors": "These solution energies haven't been checked against measurements. In compounds, activation energies were on average 51% off the measured ones, and 9 of 10 were too high. That misses our mark for the values. In tests, a final mesh 1.6 times as dense moved 9 solution energies by 0.03 eV on average (0.9% of their size, and 0.06 eV at most). Cells of twice the size moved 15 solution energies by 0.05 eV on average (1.4% of their size, and 0.19 eV at most). VASP in our DFT code's place moved 9 solution energies by 0.01 eV on average (0.3% of their size, and 0.03 eV at most).", "doubts": ["Some of these results are doubtful; see the notes after them."], "host": {"name": "Mo₃Al", "structure": "Cr₃Si type (A15)", "space_group": "Pm-3n (223)", "r²SCAN lattice constants, Å": [4.947, 4.947, 4.947], "r²SCAN bulk modulus, GPa": 235, "supercell": "128 sites, at least 13.99 Å from their images", "formation energy, eV per atom": {"r²SCAN": -0.26, "PBEsol": -0.24, "RPBE": -0.23, "optB86b-vdW": -0.23}, "r²SCAN mean Bader charges, e": {"Mo": -0.39, "Al": 1.18}, "r²SCAN chemical potentials, in eV from the pure elements'": {"Mo-rich": {"Mo": 0.0, "Al": -1.03}, "Al-rich": {"Mo": -0.34, "Al": 0.0}}}, "sites": {"on the Mo site": {"solution energy, eV": {"against pure Mo": {"r²SCAN": -0.18, "PBEsol": -0.14, "RPBE": -0.15, "optB86b-vdW": -0.15}, "Mo-rich": {"r²SCAN": -0.18, "PBEsol": -0.14, "RPBE": -0.15, "optB86b-vdW": -0.15}, "Al-rich": {"r²SCAN": -0.52, "PBEsol": -0.46, "RPBE": -0.46, "optB86b-vdW": -0.45}}, "agreement": "r²SCAN, PBEsol, RPBE and optB86b-vdW put its value against pure Mo from -0.18 to -0.14 eV, a spread of 22% of r²SCAN's value.", "in r²SCAN": {"guest's nearest atoms' distances, Å": {"Mo": [2.44, 2.44, 3.02, 3.02, 3.02, 3.02, 3.02, 3.02, 3.02, 3.02], "Al": [2.74, 2.74, 2.74, 2.75]}, "guest's Bader charge, e": 0.69, "guest's Bader volume, Å³": 11.3, "guest's moment, μB": 0.0, "relaxation volume, Å³": -2.1, "those distances in the perfect crystal, Å": {"Mo": [2.47, 2.47, 3.03, 3.03, 3.03, 3.03, 3.03, 3.03, 3.03, 3.03], "Al": [2.77, 2.77, 2.77, 2.77]}, "guest's distance from the site, Å": 0.0, "largest move of a host atom, Å": 0.04, "strain energy of the fixed cell, eV": 0.0, "atoms around the guest (x y z from it, Å)": "Mo -2.44 0.00 0.00; Mo 2.44 0.00 0.00; Al -1.22 0.00 2.46; Al 1.23 -2.46 0.00; Al -1.22 0.00 -2.46; Al 1.23 2.46 0.00; Mo -1.23 -2.47 1.23; Mo -1.23 2.47 1.24; Mo -1.23 -2.47 -1.24; Mo 1.24 -1.24 2.47; Mo -1.23 2.47 -1.24; Mo 1.24 1.24 -2.47; Mo 1.24 1.24 2.47; Mo 1.24 -1.24 -2.47"}}, "on the Al site": {"solution energy, eV": {"against pure Al": {"r²SCAN": 1.22, "PBEsol": 1.16, "RPBE": 1.08, "optB86b-vdW": 1.12}, "Mo-rich": {"r²SCAN": 0.19, "PBEsol": 0.21, "RPBE": 0.16, "optB86b-vdW": 0.21}, "Al-rich": {"r²SCAN": 1.22, "PBEsol": 1.16, "RPBE": 1.08, "optB86b-vdW": 1.12}}, "agreement": "r²SCAN, PBEsol, RPBE and optB86b-vdW put its value against pure Al from 1.08 to 1.22 eV, a spread of 11% of r²SCAN's value.", "in r²SCAN": {"guest's nearest atoms' distances, Å": {"Mo": [2.75, 2.75, 2.75, 2.75, 2.76, 2.76, 2.76, 2.76, 2.76, 2.76, 2.76, 2.76]}, "guest's Bader charge, e": 0.73, "guest's Bader volume, Å³": 10.7, "guest's moment, μB": 0.0, "relaxation volume, Å³": 0.7, "those distances in the perfect crystal, Å": {"Mo": [2.77, 2.77, 2.77, 2.77, 2.77, 2.77, 2.77, 2.77, 2.77, 2.77, 2.77, 2.77]}, "guest's distance from the site, Å": 0.0, "largest move of a host atom, Å": 0.01, "strain energy of the fixed cell, eV": 0.0, "atoms around the guest (x y z from it, Å)": "Mo 0.00 2.47 -1.23; Mo 1.23 0.00 -2.47; Mo 0.00 -2.47 1.23; Mo 2.47 -1.23 0.00; Mo -2.47 -1.23 0.00; Mo -2.47 1.23 0.00; Mo -1.23 0.00 2.47; Mo 2.47 1.23 0.00; Mo -1.23 0.00 -2.47; Mo 0.00 -2.47 -1.23; Mo 1.23 0.00 2.47; Mo 0.00 2.47 1.23"}}}, "compared": {"Mo-rich": {"lowest of these sites": {"r²SCAN": "Mo site", "PBEsol": "Mo site", "RPBE": "Mo site", "optB86b-vdW": "Mo site"}, "each route's highest saddle over the guest on its lowest site, eV": {"by Mo vacancies": {"r²SCAN": 6.68, "PBEsol": 6.64, "RPBE": 6.13, "optB86b-vdW": 6.35}}}, "Al-rich": {"lowest of these sites": {"r²SCAN": "Mo site", "PBEsol": "Mo site", "RPBE": "Mo site", "optB86b-vdW": "Mo site"}, "each route's highest saddle over the guest on its lowest site, eV": {"by Mo vacancies": {"r²SCAN": 6.33, "PBEsol": 6.32, "RPBE": 5.82, "optB86b-vdW": 6.05}}}}, "notes_on_the_results": {"doubts": ["The route by Mo vacancies has doubts, which its own record lists."]}, "run_times": ["r²SCAN relaxation of the perfect supercell, in our DFT code (128 atoms): 73 s on 16 vCPUs (AMD EPYC).", "r²SCAN single points at the full cutoff, on the fine mesh with a search for lower electronic states, and on the coarse mesh, in our DFT code, 3 runs (128 atoms): 38 to 81 s each on one H100.", "single points in PBEsol, RPBE, optB86b-vdW, in our DFT code, 3 runs (128 atoms): 12 to 21 s each on one H100.", "relaxations of a reference crystal or molecule in each functional, in our DFT code, 8 runs (1 to 8 atoms): 5 to 21 s each on 8 vCPUs (AMD EPYC).", "a search for single sites' forms with the learned potential PET-MAD-S 1.6, which only proposes structures, 2 runs (128 atoms): 111 to 120 s each on 4 vCPUs (AMD EPYC).", "r²SCAN relaxations of one site, in our DFT code, 2 runs (128 atoms): 430 to 442 s each on 8 vCPUs (AMD EPYC 9755)."]}